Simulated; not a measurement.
{"formula": "SrPtN", "space_group": "P4_2/mmc", "property": "orbital make-up of the electronic states", "method": {"name": "r²SCAN, with Löwdin's projections of the states", "program": "our DFT code", "known_error": "In our tests on 61 crystals, our DFT code and VASP agreed within 0.05 eV on a centre and 1 point on a share nine times in ten, but another choice of orbitals often changes a share by 10 to 60% of itself, and typically moves a centre by 0.1 eV, or by 0.3 for an early metal's d and 0.7 for a metal's p."}, "notes": ["Our DFT code projects the states on free atoms' orbitals, made orthogonal by Löwdin's method, and our own script averages over energy, so counts and shares are approximate.", "A shell's centre is the mean energy of the middle 80% of its filled states, over all its element's atoms, and its marks are the means around their 10% and 90% points. Its count includes its share of the bonds, so a formally empty shell has one too.", "What a shell has below the lowest energy that is counted, as in the 2s bands of N, O and F, is left out, so its count can be short.", "Energies are from the Fermi level, and states are counted down to −12 eV. A shell may have gaps between its marks, so its centre is a mean and needn't be a level. Weight in a distant band can pull a mark far out, and the centre too.", "Densities of states are of both spins, and are converged to about 5%, except beside narrow peaks and in dips. Those at the Fermi level are averaged over about 0.1 eV, so beside a steep edge they take in its tail.", "The rest of the states lies in shells that aren't named, such as most elements' outer s, or in no orbital, as between the atoms. Most metals' empty p shells aren't projected on, so their neighbours' counts and shares take in part of that weight.", "The empty d shell of Sr is projected on for the shares, and not for the counts.", "The d shell of Sr is wide enough to take in part of the neighbours' states, so its weight at the Fermi level can be too high.", "These states are calculated without spin–orbit coupling, which would split Pt 5d."], "values": {"filled_shells": {"Pt 5d": {"electrons_per_atom": 8.6, "centre_eV": -3.84, "lower_mark_eV": -6.3, "upper_mark_eV": -2.0}, "N 2p": {"electrons_per_atom": 4.4, "centre_eV": -4.65, "lower_mark_eV": -7.6, "upper_mark_eV": -1.3}}, "states_at_the_fermi_level_per_eV_per_atom": 0.29, "mean_states_per_eV_per_atom_in_ranges_from_the_fermi_level": {"−1.5 to 0 eV": 0.27, "−0.3 to 0 eV": 0.29, "0 to 0.3 eV": 0.31, "0 to 1.5 eV": 0.3}, "shares_at_the_fermi_level_percent": {"Pt 5d": 40, "N 2p": 37, "Sr 4d": 16, "the rest": 6}, "states_at_the_fermi_level_per_eV_per_atom_of_its_element": {"Sr 4d": 0.14, "Pt 5d": 0.35, "N 2p": 0.33}}, "structure": {"cell": {"a": 3.83, "c": 7.683}, "sites": [["Sr", "2e", 0, 0, 0.25], ["Pt", "2b", 0.5, 0.5, 0], ["N", "2c", 0, 0.5, 0]], "relaxed_in": "r²SCAN", "starting_structure": "a calculated one from the Alexandria database"}, "ground_state": {"method": "r²SCAN", "program": "our DFT code", "energy_above_hull_meV_per_atom": 0, "magnetic_order": "none"}, "notes_on_the_results": {"notes": ["Within 1.5 eV of the Fermi level the density of states, per eV and atom and averaged over about 0.1 eV, is highest (0.56) at +0.65 eV. It stays above half of that from −0.28 to +0.83 eV. Within 1.5 eV of the Fermi level it is lowest (0.091) at +0.95 eV."]}, "run_times": {"this_property": ["Our DFT code, r²SCAN single point with density of states, 2 runs (6 atoms, 405 k-points, 2,601-point k-mesh for the density of states): 25 to 30 s each on 4 vCPUs (AMD EPYC).", "Of these, the runs added for the analysis of the shells (methods run: r²SCAN) used 2.0 vCPU-minutes.", "Of these, the runs added for the analysis of the Fermi level (methods run: r²SCAN) used 1.7 vCPU-minutes.", "A calculation may also rest on runs that weren't added for it."]}}